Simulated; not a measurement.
{"formula": "KMn2Cr3Te8", "space_group": "C2/m", "property": "magnetic ground state among collinear orders", "method": {"name": "r²SCAN+rVV10", "program": "dft", "known_error": "On metals of V to Ni other than oxides and halides in our tests, it told rightly whether a magnet has a net moment or is an antiferromagnet in 82 of 96, made strong magnets' net moments 14% too large on average, and gave moments to 13 of 22 that have no magnetic order. Its competing phases and elements may have used any of our builds. Put on one zero, their energies agreed within 0.13 meV per atom in nine of ten, but about one magnetic run in fifty ended in another state."}, "notes": ["The moments are spins alone, and a site's is that within a sphere whose radius is about 0.4 of its atom's shortest bond.", "A label such as Cr1 counts that element's sites, in the structure's order.", "The values with spin–orbit coupling rest on a further run, with no atom moved and the spins started along c. All the others leave it out.", "The polarisation is averaged over about 0.1 eV.", "Moments that are too large can reverse the polarisation's sign, as they do in iron.", "In our tests, without rVV10, r²SCAN made most magnetic metals' net moments too large, a few by over half. A weak moment can be several times too large, and even a large one may not be real."], "caution": "Some of these results are doubtful; see the notes after them.", "structure": {"cell": {"a": 20.334, "b": 3.982, "c": 9.686, "beta": 105.02}, "sites": [["K", "2a", 0, 0, 0], ["Mn", "4i", 0.2054, 0, 0.8415], ["Cr", "2d", 0, 0.5, 0.5], ["Cr", "4i", 0.1593, 0, 0.4888], ["Te", "4i", 0.0716, 0, 0.6616], ["Te", "4i", 0.2595, 0, 0.3441], ["Te", "4i", 0.3378, 0, 0.0052], ["Te", "4i", 0.4129, 0, 0.6733]], "relaxed_in": "r²SCAN+rVV10", "starting_structure": "a calculated one, made by putting other elements into a structure from the Materials Project or the Crystallography Open Database and relaxing it with the learned potential PET-OMat"}, "values": {"magnetic_order": "ferromagnetic", "kind_of_order_is_decided_in_this_method": true, "net_moment_μB_per_formula_unit": 17.09, "magnetisation_T": 0.53, "site_moments_μB": {"Mn": 4.13, "Cr1": 3.21, "Cr2": 3.24, "Te1": -0.18, "Te2": -0.17, "Te3": -0.13, "Te4": -0.2}, "spin_polarisation_at_fermi_level_percent": 77, "with_spin_orbit": {"sizes_of_spin_moments_μB": {"Mn": 4.14, "Cr": 3.24, "Te": 0.16}, "net_spin_moment_μB_per_formula_unit": 17.34}, "without_it_on_the_same_k_points": {"sizes_of_spin_moments_μB": {"Mn": 4.14, "Cr": 3.23, "Te": 0.17}, "net_spin_moment_μB_per_formula_unit": 17.17}, "list_of_orders": [{"order": "parallel spins", "energy_meV_per_magnetic_atom": 0}, {"order": "spins opposed in none of the Cr2–Mn pairs at 3.30 Å, all of the Mn–Mn pairs at 3.71 Å, none of the Cr1–Cr2 pairs at 3.83 Å, none of the Cr2–Cr2 pairs at 4.15 Å, none of the Cr1–Mn pairs at 5.02 Å and none of the Cr2–Mn pairs at 5.13 Å", "energy_meV_per_magnetic_atom": 16.5}, {"order": "spins opposed in none of the Cr2–Mn pairs at 3.30 Å, none of the Mn–Mn pairs at 3.71 Å, all of the Cr1–Cr2 pairs at 3.83 Å, none of the Cr2–Cr2 pairs at 4.15 Å, all of the Cr1–Mn pairs at 5.02 Å and none of the Cr2–Mn pairs at 5.13 Å", "energy_meV_per_magnetic_atom": 42}, {"order": "spins opposed in all of the Cr2–Mn pairs at 3.30 Å, all of the Mn–Mn pairs at 3.71 Å, none of the Cr1–Cr2 pairs at 3.83 Å, none of the Cr2–Cr2 pairs at 4.15 Å, all of the Cr1–Mn pairs at 5.02 Å and all of the Cr2–Mn pairs at 5.13 Å", "energy_meV_per_magnetic_atom": 52}, {"order": "Cr opposed to Mn (spins opposed in all of the Cr2–Mn pairs at 3.30 Å, none of the Mn–Mn pairs at 3.71 Å, none of the Cr1–Cr2 pairs at 3.83 Å, none of the Cr2–Cr2 pairs at 4.15 Å, all of the Cr1–Mn pairs at 5.02 Å and all of the Cr2–Mn pairs at 5.13 Å)", "energy_meV_per_magnetic_atom": 71}]}, "ground_state": {"method": "r²SCAN+rVV10", "program": "dft", "energy_above_hull_meV_per_atom": 13}, "notes_on_the_results": {"notes": ["By their coarse meshes of k-points, the list's energies can be several meV off.", "This is the lowest state found from 27 collinear starts. The list's distances and energies, per Mn or Cr atom, are from rougher runs with fewer k-points, on the structure relaxed from parallel spins. With the two compared states relaxed and with the full k-points, the best other state lies 13.5 meV per Mn or Cr atom higher. The list leaves out further states, from +45 up.", "It isn't a half-metal: the minority spin has a gap of 0.76 eV, but the Fermi level lies 0.12 eV below it."]}}